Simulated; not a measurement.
{"formula": "NiCu2Au4", "space_group": "I4/mmm", "property": "relaxed structure and formation energy", "method": {"name": "r²SCAN", "program": "our DFT code", "known_error": "On alloys and other crystals with few anions or none in our tests, it missed measured formation enthalpies by 0.05 eV per atom and volumes by 1.5% on average. Its competing phases and elements may have used any of our builds. Put on one zero, their energies agreed within 0.13 meV per atom in nine of ten, but about one magnetic run in fifty ended in another state."}, "notes": ["A learned potential took the relaxation's first steps, and DFT finished it. No distortion of lower symmetry was looked for, except any that an order of spins or orbitals brings, so the crystal may be unstable against one.", "The values with spin–orbit coupling rest on a further run, with no atom moved. All the others leave it out. In our tests on six compounds, our DFT code and VASP differed by 0.01 eV per atom on average in the coupling's effect on the formation energy.", "The hull is built from a list of measured and predicted phases of these elements, in the same method. Most of those were relaxed by a learned potential and then loosely by DFT, which in a few left the potential's cell as it was.", "In our tests the cohesive energies of 22 transition metals missed by 0.4 eV per atom on average, and a compound carries its elements' errors in proportion.", "The states at the Fermi level are averaged over about 0.1 eV.", "The formation energy is relative to ferromagnetic fcc Ni, fcc Cu and fcc Au.", "Our list of phases has no other structure of this formula, so none was compared."], "structure": {"cell": {"a": 5.615, "c": 7.004}, "sites": [["Ni", "2a", 0, 0, 0], ["Cu", "4c", 0, 0.5, 0], ["Au", "8f", 0.25, 0.25, 0.25]], "relaxed_in": "r²SCAN", "before_relaxation": {"source": "a calculated one from the Alexandria database", "space_group": "I4/mmm", "cell": {"a": 5.724, "c": 7.001}, "sites": [["Ni", "2a", 0, 0, 0], ["Cu", "4c", 0, 0.5, 0], ["Au", "8f", 0.25, 0.25, 0.25]]}}, "values": {"formation_energy_eV_per_atom": 0.027, "energy_above_hull_meV_per_atom": 66, "cohesive_energy_eV_per_atom": 3.71, "band_gap_eV": 0.0, "states_at_fermi_level_per_eV_per_atom": 0.39, "unenhanced_sommerfeld_coefficient_mJ_per_K2_per_mol_of_atoms": 0.91, "density_g_per_cm3": 14.64, "volume_Å3_per_atom": 15.77, "magnetic_order": "none", "formation_energy_with_spin_orbit_eV_per_atom": 0.014, "band_gap_with_spin_orbit_eV": 0.0, "states_at_fermi_level_with_spin_orbit_per_eV_per_atom": 0.39, "dimensions_of_bonding": 3, "is_polar": false, "nearest_neighbours_Å": {"Cu–Au": 2.65, "Ni–Au": 2.65}, "neighbours": {"Ni": "8 Au at 2.65 Å and 4 Cu at 2.81 Å [cuboctahedron]", "Cu": "8 Au at 2.65 Å and 2 Ni at 2.81 Å", "Au": "2 Ni at 2.65 Å, 4 Cu at 2.65 Å and 4 Au at 2.81 Å"}, "shortest_distances_of_other_pairs_Å": {"Cu–Cu": 3.5}, "lowest_mixture_of_other_formulas": [{"formula": "CuAu2", "space_group": "I4/mmm", "share_of_atoms": 0.857, "formation_energy_eV_per_atom": -0.046, "structure_is_from": "Alexandria"}, {"formula": "Ni", "share_of_atoms": 0.143}], "energy_above_that_mixture_meV_per_atom": 66}, "notes_on_the_results": {"notes": ["No lower state came from starting with parallel or opposed spins."]}, "run_times": {"relaxation_and_ground_state": ["The learned potential PET-OMat, first guess at the structure, which DFT may not use (7 atoms): 7 s on 4 vCPUs (AMD EPYC).", "Our DFT code, r²SCAN single point, 10 runs: from 9 s (7 atoms, 300 k-points, light settings) to 39 s (14 atoms, 150 k-points, spin-polarised, light settings) on 4 vCPUs (Intel Xeon), summing to 2.6 min.", "Our DFT code, r²SCAN single point, 2 runs (14 atoms, spin-polarised, light settings): 12 s (192 k-points) and 22 s (256 k-points) on 16 vCPUs (Intel Xeon).", "Our DFT code, r²SCAN relaxation (7 atoms, 7×7×7 k-mesh, 5 steps): 15 s on 4 vCPUs (Intel Xeon).", "Our DFT code, r²SCAN relaxation (7 atoms, 10×10×10 k-mesh, 5 steps): 10 s on 16 vCPUs (Intel Xeon).", "Our DFT code, r²SCAN single point with band energies (7 atoms, 384 k-points, bands at 194 k-points): 31 s on 4 vCPUs (Intel Xeon).", "Our DFT code, r²SCAN single point with density of states (7 atoms, 6×6×6 k-mesh, 12×12×12 k-mesh for the density of states): 28 s on 4 vCPUs (Intel Xeon).", "Our DFT code, r²SCAN+SOC single point with density of states (7 atoms, 6×6×6 k-mesh, 12×12×12 k-mesh for the density of states): 14 s on 16 vCPUs (Intel Xeon).", "Together these used 31 vCPU-minutes."]}}